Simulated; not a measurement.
{"formula": "Zn", "space_group": "P6_3/mmc", "property": "Bader charges", "method": {"name": "r²SCAN, with Bader's analysis of the density", "program": "our DFT code", "known_error": "In our tests on over 100 crystals, our DFT code's and VASP's mean charges of an element differed by 0.01 e in the median, and by about 0.3 e at most, in perchlorates, where our DFT code's match a calculation with all the electrons."}, "notes": ["A Bader charge is not an oxidation state: in a salt it's usually smaller, and in an alloy it also counts how the atoms share the space.", "Our own script averages the atoms' charges, and gives any maximum of the density on a bond between two like atoms of a non-metal or metalloid to those atoms.", "Electrons between the atoms, as in an electride, count as an atom's unless the density has a maximum there.", "The remaining notes are on the crystal's structure and ground state.", "A crystal with this formula and space group has been made, but this one began from another, predicted structure, and needn't have the same arrangement of atoms."], "values": {"mean_charges_e": {"Zn": 0.0}, "mean_basin_volumes_Å3": {"Zn": 14.7}}, "structure": {"cell": {"a": 2.587, "c": 10.124}, "sites": [["Zn", "2a", 0, 0, 0], ["Zn", "2c", "1/3", "2/3", 0.25]], "relaxed_in": "r²SCAN", "starting_structure": "a calculated one from the Alexandria database"}, "ground_state": {"method": "r²SCAN", "program": "our DFT code", "energy_above_hull_meV_per_atom": 9, "magnetic_order": "none"}, "notes_on_the_results": {"notes": ["The remaining notes are on the crystal's structure and ground state.", "The crystal lies 9 meV per atom above another structure of this formula, a measured one (COD 9008522) in space group P6_3/mmc too but with its atoms arranged differently."]}, "run_times": {"this_property": ["Our DFT code, r²SCAN single point with Bader charges (4 atoms, 4,732 k-points): 12 s on 4 vCPUs (AMD EPYC)."]}}